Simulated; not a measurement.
{"formula": "NiPtF6", "space_group": "R-3", "property": "Raman spectrum", "method": {"name": "harmonic modes at Γ, from force constants by displacements in r²SCAN+U, and Raman tensors by perturbation theory in PBEsol, with Placzek's formula for a powder's areas at 532 nm and 300 K, off resonance", "program": "The DFT code, with our own scripts for the modes, their symmetries and their areas", "known_error": "In our tests on 11 magnets with a gap, ten of them with a U, half of 62 measured Raman lines were met within 1.2%, and nine in ten within 3.8%."}, "notes": ["Strongest means of largest area. Widths aren't calculated, and a narrow line may stand taller.", "At third order the DFT code takes a magnet only in a GGA without a U, whose gap is usually far too narrow, and the response may then be several times too large. So the lines' areas, the permittivity and any longitudinal frequency are unsettled, and nothing that rests on them counts as a value.", "Only a few kinds of bond are examined in naming a mode's motion, so it may also stretch others.", "Scattering by magnons is left out.", "The values leave out spin–orbit coupling.", "The remaining notes are on the crystal's structure and ground state.", "In our tests on five chlorides and bromides, the gap in r²SCAN with a U was up to 1.5 eV too narrow. We have tested no fluoride, whose gap may be several eV too narrow.", "With spin–orbit coupling a gap in r²SCAN+U is usually too narrow, so it needn't be nearer the real one than the gap without.", "r²SCAN+U can choose the wrong magnetic order, or give one to a crystal that really has none."], "caution": "Some of these results are doubtful; see the notes after them.", "structure": {"cell": {"a": 4.925, "c": 13.67}, "sites": [["Ni", "3a", 0, 0, 0], ["Pt", "3b", 0, 0, 0.5], ["F", "18f", 0.0061, 0.35, 0.2492]], "relaxed_in": "r²SCAN+U (U = 2.4 eV on Ni)", "starting_structure": "a measured one from the Crystallography Open Database"}, "values": {"lines_allowed_by_symmetry": 6, "strongest_line_cm-1": null, "strongest_line_percent_of_area": null, "strongest_line_efficiency_1e-9_per_cm_per_sr": null, "total_efficiency_1e-9_per_cm_per_sr": null, "lines": [{"frequency_cm-1": 157, "symmetry": "Eg", "area_percent_of_strongest": null, "kinetic_energy_and_motion": "F 100%"}, {"frequency_cm-1": 237, "symmetry": "Ag", "area_percent_of_strongest": null, "kinetic_energy_and_motion": "F 100%"}, {"frequency_cm-1": 263, "symmetry": "Ag", "area_percent_of_strongest": null, "kinetic_energy_and_motion": "F 100%"}, {"frequency_cm-1": 282, "symmetry": "Eg", "area_percent_of_strongest": null, "kinetic_energy_and_motion": "F 100%"}, {"frequency_cm-1": 582, "symmetry": "Eg", "area_percent_of_strongest": null, "kinetic_energy_and_motion": "F 100%; stretches Pt–F"}, {"frequency_cm-1": 612, "symmetry": "Ag", "area_percent_of_strongest": null, "kinetic_energy_and_motion": "F 100%; stretches Pt–F"}], "optical_modes_by_where_symmetry_allows_them": {"Raman": "3Ag + 3Eg", "infrared": "4Au + 4Eu"}, "mean_electronic_permittivity_in_PBEsol": null}, "ground_state": {"method": "r²SCAN+U", "program": "dft", "energy_above_hull_meV_per_atom": 0, "magnetic_order": "ferromagnetic"}, "notes_on_the_results": {"notes": ["By the unsettled areas, the line of largest area, at 612 cm⁻¹ and of symmetry Ag, has an efficiency of 8976 × 10⁻⁹ per cm and steradian, and 50% of the area of all the lines. Together, they have 18132 × 10⁻⁹ per cm and steradian.", "In the vibration at 612 cm⁻¹, with the largest move of an atom taken as 0.1 Å, the first-order changes of length include +0.10 Å for Pt–F (1.95 Å long) and −0.08 Å for Ni–F (2.00 Å long).", "With a least direct gap of only 1.09 eV in PBEsol, the Raman strengths are rough, and in our test a gap of 1.2 eV gave ZnO the wrong strongest line. They grow fast as a gap narrows, so any error in the gap shows in them, and a laser of 2.33 eV that is near the real gap, or above it, gives other strengths, by resonance.", "A separate calculation of its harmonic spectrum, by frozen waves, found no imaginary mode at its own wavevectors."]}, "run_times": {"this_property": ["r²SCAN+U finite-difference Γ-point phonons with their ground state (8 atoms, 196 k-points, spin-polarised): 59 s on 16 vCPUs (AMD EPYC).", "PBEsol single point, 3 runs (8 atoms, spin-polarised): from 5 s (100 k-points) to 11 s (432 k-points) on 4 vCPUs (AMD EPYC), summing to 22 s.", "PBEsol DFPT Raman tensors and χ⁽²⁾ with their ground state (8 atoms, 5×5×5 k-mesh, 6×6×6 k-mesh for the field's response in a reduced basis, spin-polarised): 3.1 min on 16 vCPUs (AMD EPYC).", "PBEsol single point with band energies (8 atoms, 432 k-points, bands at 246 k-points, spin-polarised): 9 s on 16 vCPUs (AMD EPYC).", "PBEsol single point with band energies (8 atoms, 432 k-points, bands at 26 k-points, spin-polarised): 12 s on 4 vCPUs (AMD EPYC).", "Together these used 70 vCPU-minutes."]}}